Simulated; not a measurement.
{"formula": "Hf5NbSi4", "space_group": "P4/m", "property": "orbital make-up of the electronic states", "method": {"name": "r²SCAN, with Löwdin's projections of the states", "program": "our DFT code", "known_error": "In our tests on 61 crystals, our DFT code and VASP agreed within 0.05 eV on a centre and 1 point on a share nine times in ten, but another choice of orbitals often changes a share by 10 to 60% of itself, and typically moves a centre by 0.1 eV, or by 0.3 for an early metal's d and 0.7 for a metal's p."}, "notes": ["Our DFT code projects the states on free atoms' orbitals, made orthogonal by Löwdin's method, and our own script averages over energy, so counts and shares are approximate.", "A shell's centre is the mean energy of the middle 80% of its filled states, over all its element's atoms, and its marks are the means around their 10% and 90% points. Its count includes its share of the bonds, so a formally empty shell has one too.", "Energies are from the Fermi level, and states are counted down to −17 eV. A shell may have gaps between its marks, so its centre is a mean and needn't be a level. Weight in a distant band can pull a mark far out, and the centre too.", "Densities of states are of both spins, and are converged to about 5%, except beside narrow peaks and in dips. Those at the Fermi level are averaged over about 0.1 eV, so beside a steep edge they take in its tail.", "The rest of the states lies in shells that aren't named, such as most elements' outer s, or in no orbital, as between the atoms. Most metals' empty p shells aren't projected on, so their neighbours' counts and shares take in part of that weight.", "These states are calculated without spin–orbit coupling, which would split Hf 5d."], "structure": {"cell": {"a": 6.909, "c": 3.682}, "sites": [["Hf", "1a", 0, 0, 0], ["Hf", "4k", 0.179, 0.3298, 0.5], ["Nb", "1c", 0.5, 0.5, 0], ["Si", "4j", 0.1244, 0.6236, 0]], "relaxed_in": "r²SCAN", "starting_structure": "a calculated one, made by putting other elements into a structure from the Materials Project or the Crystallography Open Database and relaxing it with the learned potential PET-OMat"}, "values": {"filled_shells": {"Hf 5d": {"electrons_per_atom": 3.2, "centre_eV": -2.15, "lower_mark_eV": -6.4, "upper_mark_eV": -0.3}, "Nb 4d": {"electrons_per_atom": 4.3, "centre_eV": -1.68, "lower_mark_eV": -4.7, "upper_mark_eV": -0.4}, "Si 3p": {"electrons_per_atom": 2.9, "centre_eV": -3.36, "lower_mark_eV": -6.5, "upper_mark_eV": -1.4}}, "states_at_the_fermi_level_per_eV_per_atom": 0.52, "mean_states_per_eV_per_atom_in_ranges_from_the_fermi_level": {"−1.5 to 0 eV": 0.76, "−0.3 to 0 eV": 0.68, "0 to 0.3 eV": 0.41, "0 to 1.5 eV": 0.36}, "shares_at_the_fermi_level_percent": {"Hf 5d": 68, "Nb 4d": 16, "Si 3p": 7, "the rest": 9}, "states_at_the_fermi_level_per_eV_per_atom_of_its_element": {"Hf 5d": 0.71, "Nb 4d": 0.81, "Si 3p": 0.095}}, "ground_state": {"method": "r²SCAN", "program": "our DFT code", "energy_above_hull_meV_per_atom": 3, "magnetic_order": "none"}, "notes_on_the_results": {"notes": ["Within 1.5 eV of the Fermi level the density of states, per eV and atom and averaged over about 0.1 eV, is highest (1.01) at −1.30 eV. Within 1.5 eV of the Fermi level it is lowest (0.19) at +0.80 eV."]}, "run_times": {"this_property": ["Our DFT code, r²SCAN single point with density of states (10 atoms, 250 k-points, 1,800-point k-mesh for the density of states): 37 s on 16 vCPUs (AMD EPYC)."]}}